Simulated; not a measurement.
{"formula": "NiRh2Cu6", "space_group": "P-1", "property": "Bader charges", "method": {"name": "r²SCAN, with Bader's analysis of the density", "program": "our DFT code", "known_error": "In our tests on over 100 crystals, our DFT code's and VASP's mean charges of an element differed by 0.01 e in the median, and by about 0.3 e at most, in perchlorates, where our DFT code's match a calculation with all the electrons."}, "notes": ["A Bader charge is not an oxidation state: in a salt it's usually smaller, and in an alloy it also counts how the atoms share the space.", "Our own script averages the atoms' charges, and gives any maximum of the density on a bond between two like atoms of a non-metal or metalloid to those atoms.", "Electrons between the atoms, as in an electride, count as an atom's unless the density has a maximum there."], "caution": "The crystal's structure or ground state is in some doubt; see the notes after the results.", "values": {"mean_charges_e": {"Ni": 0.04, "Rh": -0.29, "Cu": 0.09}, "mean_basin_volumes_Å3": {"Ni": 11.3, "Rh": 14.9, "Cu": 11.1}}, "structure": {"cell": {"a": 4.436, "b": 4.469, "c": 5.713, "alpha": 82.94, "beta": 75.37, "gamma": 80}, "sites": [["Ni", "1a", 0, 0, 0], ["Rh", "2i", 0.1043, 0.2235, 0.5583], ["Cu", "2i", 0.222, 0.4446, 0.1024], ["Cu", "2i", 0.3409, 0.6658, 0.6726], ["Cu", "2i", 0.4498, 0.8902, 0.2145]], "relaxed_in": "r²SCAN", "starting_structure": "a calculated one from the Alexandria database"}, "ground_state": {"method": "r²SCAN", "program": "our DFT code", "energy_above_hull_meV_per_atom": 36, "magnetic_order": "antiferromagnetic"}, "notes_on_the_results": {"notes": ["The remaining notes are on the crystal's structure and ground state.", "DFT often gives a metal weak moments that the real one lacks, so this one's may not be real."]}, "run_times": {"this_property": ["Our DFT code, r²SCAN single point with Bader charges (18 atoms, 440 k-points, spin-polarised): 3.7 min on 16 vCPUs (AMD EPYC)."]}}